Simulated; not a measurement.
{"formula": "Ti2V5Mo2", "space_group": "C2/m", "property": "electric field gradients and quadrupole couplings", "method": {"name": "r²SCAN", "program": "dft", "known_error": "In our tests on 74 crystals, none a known magnet or with a U, 83 quadrupole couplings lay typically 10% from the measured ones, but small ones can be far off, and in four salts with nearly degenerate d orbitals Fe's Mössbauer splittings were mostly 1.6 to 3 times too large."}, "notes": ["The gradients are for atoms at rest. Vzz is the tensor's principal value of largest size. A coupling is the size of eQVzz/h, for the isotope's tabulated quadrupole moment Q (Stone, IAEA, INDC(NDS)-0833, 2021). A site's number counts its element's sites in the structure's order.", "The gradients are those of the magnetic state, whose order, uneven filling of the orbitals or slight distortion can give a site a gradient or an asymmetry that the structure's symmetry forbids. Where it makes a site's atoms differ, the largest is given. An NQR line leaves out the hyperfine field of that order, which would split it.", "The remaining notes are on the crystal's structure and ground state.", "r²SCAN can give a metal moments that are too large, or that the real one lacks, and can choose the wrong order.", "r²SCAN's large moments on V made several metals' volumes over 5% too large in our tests."], "caution": "Some of these results are doubtful; see the notes after them.", "structure": {"cell": {"a": 9.745, "b": 3.091, "c": 9.285, "beta": 107.05}, "sites": [["Ti", "4i", 0.0019, 0, 0.3327], ["V", "2a", 0, 0, 0], ["V", "4i", 0.3255, 0, 0.4415], ["V", "4i", 0.3265, 0, 0.7808], ["Mo", "4i", 0.3334, 0, 0.1078]], "relaxed_in": "r²SCAN", "starting_structure": "a calculated one from the Alexandria database"}, "values": {"sites": {"Ti": {"Vzz_1e21_V_per_m2": 1.47, "asymmetry": 0.92, "isotope": "49Ti", "quadrupole_coupling_size_MHz": 8.77, "highest_NQR_line_MHz": 1.71}, "V1": {"Vzz_1e21_V_per_m2": -1.13, "asymmetry": 0.14, "Vzz_axis": "at 41° to its shortest bond (to Mo)", "isotope": "51V", "quadrupole_coupling_size_MHz": 1.42, "highest_NQR_line_MHz": 0.304}, "V2": {"Vzz_1e21_V_per_m2": 0.92, "asymmetry": 0.44, "Vzz_axis": "at 48° to its shortest bond (to V)", "isotope": "51V", "quadrupole_coupling_size_MHz": 1.16, "highest_NQR_line_MHz": 0.243}, "V3": {"Vzz_1e21_V_per_m2": 0.42, "asymmetry": 0.83, "Vzz_axis": "at 55° to its shortest bond (to Mo)", "isotope": "51V", "quadrupole_coupling_size_MHz": 0.526, "highest_NQR_line_MHz": 0.104}, "Mo": {"Vzz_1e21_V_per_m2": 2.22, "asymmetry": 0.8, "isotope": "95Mo", "quadrupole_coupling_size_MHz": 1.18, "highest_NQR_line_MHz": 0.323}}}, "ground_state": {"method": "r²SCAN", "program": "dft", "energy_above_hull_meV_per_atom": 39, "magnetic_order": "antiferromagnetic"}, "notes_on_the_results": {"notes": ["At V3, a coarser mesh of k-points changes the gradient by 7%.", "By Löwdin's projections, V1's d orbitals hold 3.93 electrons, and dxy + dx²−y² − (dxz + dyz)/2 − dz² is −0.05, with z along the axis of Vzz; V2's d orbitals hold 3.95 electrons, and dxy + dx²−y² − (dxz + dyz)/2 − dz² is +0.02, with z along the axis of Vzz; V3's d orbitals hold 3.94 electrons, and dxy + dx²−y² − (dxz + dyz)/2 − dz² is +0.06, with z along the axis of Vzz. These counts move charge from anions to cations, so they compare only between sites with like neighbours, and to about 0.03 electron. A positive imbalance makes Vzz more positive, but uneven p orbitals, which aren't counted, often outweigh it.", "At Ti and Mo, a coarser mesh of k-points may change the gradient by up to a quarter, or by 0.04 × 10²¹ V/m² where it is small.", "Where the asymmetry is near 1, Vzz's sign and axis say little.", "The remaining notes are on the crystal's structure and ground state.", "In its magnetic order, a distortion strains the crystal by up to 0.9% and shifts atoms by up to 0.01 Å, which is averaged out in the structure that is given."]}, "run_times": {"this_property": ["r²SCAN single point with electric field gradients, 2 runs (18 atoms, spin-polarised): 1.7 min (360 k-points) and 3.5 min (780 k-points) on 16 vCPUs (AMD EPYC).", "r²SCAN single point (18 atoms, 400 k-points, spin-polarised): 2.6 min on 16 vCPUs (AMD EPYC).", "Together these used 2.1 vCPU-hours."]}}